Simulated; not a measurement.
{"formula": "Y4Mg2C", "space_group": "Cmmm", "property": "optical response and colour of a metal", "method": {"name": "r²SCAN", "program": "dft", "known_error": "In our tests on 21 metals, its reflectance near 633 nm missed the measured one by 4 percentage points in the median, but by 19 to 28 in copper, TiN and AuAl₂, and in an earlier test by 38 in VN."}, "notes": ["The spectrum is that of independent particles, without local fields or spin–orbit coupling. The free electrons' damping isn't calculated, but taken as 0.1 eV. The transitions between bands are smeared by 0.1 eV, and their lifetimes, which would smooth peaks and dips, are left out.", "A reflectance is a flat surface's at normal incidence, and the colour is that of its mirror reflection in daylight. They and ε are means over polarisations. The film is free-standing and has that mean ε, and the sunlight is AM1.5G. The sphere is far smaller than the wavelength, and a value for a range is a mean over photon energy. The dip is the lowest clear local minimum from 390 to 750 nm, and its place is only rough.", "The lowest plasmon is taken as the first energy at which ε₁ rises through zero with an ε₂ under 2, or under 5 if that zero is sharp. The strongest peak of energy loss can lie far higher. Over 8 eV ε₁ often grazes zero, so the plasmon can be many eV wide, and another zero could have counted. Its energy hasn't been tested against measurement."], "structure": {"cell": {"a": 4.98, "b": 14.435, "c": 5.033}, "sites": [["Y", "2a", 0, 0, 0], ["Y", "2c", 0.5, 0, 0.5], ["Y", "4i", 0, 0.3342, 0], ["Mg", "4j", 0, 0.1741, 0.5], ["C", "2b", 0.5, 0, 0]], "relaxed_in": "r²SCAN", "starting_structure": "a calculated one from the Open Quantum Materials Database"}, "values": {"unscreened_plasma_energy_of_free_electrons_eV": 1.15, "least_unscreened_plasma_energy_over_polarisations_eV": 1.03, "polarisation_of_plasmon_and_onset": "along c", "lowest_plasmon_eV": 12.35, "interband_onset_eV": null, "reflectance_percent": {"450 nm": 46, "550 nm": 51, "633 nm": 48, "650 nm": 49}, "permittivity_at_633_nm": {"ε1": 0.29, "ε2": 15}, "dip_in_reflectance": {"wavelength_nm": 480, "reflectance_percent": 44}, "interband_ε2": {"0.5 eV": 40, "0.75 eV": 32, "1 eV": 31, "1.25 eV": 25, "1.5 eV": 19, "2 eV": 15, "3 eV": 11, "5 eV": 4.5}, "colour_CIELAB": {"L*": 76, "a*": -2, "b*": 4, "C*": 4}, "sunlight_absorbed_by_an_opaque_piece_percent": 48, "daylight_through_a_10_nm_film_percent": 32, "width_of_hyperbolic_range_eV": 0.0, "absorption_of_a_small_sphere_in_water_um2_per_um3": {"400 to 700 nm": 21, "700 to 1350 nm": 6.1}, "mean_interband_ε2_from_800_to_2500_nm": 29}, "ground_state": {"method": "r²SCAN", "program": "dft", "energy_above_hull_meV_per_atom": 0, "magnetic_order": "none"}, "notes_on_the_results": {"notes": ["The free electrons' plasma energy is 1.15 eV (1.1 along a, 1.0 along b and 1.3 along c). The plasmon is given for light polarised along c, where the crystal conducts best. That polarisation's ε₁ first rises through zero at 0.62 eV, but with an ε₂ of 24 that is too damped to count as a plasmon. The lowest zero that is sharp, or has little loss, is the plasmon at 12.35 eV.", "Up to 8 eV, the mean ε₂ of the transitions between bands has a local peak of 6.0 at 5.5 eV. For light polarised along c, the ε₂ of the transitions between bands is already over 1 at 0.3 eV, the lowest energy that is looked at, so no onset is given. A clear window, in which it stays under 1 just above the plasmon, is looked for only where the plasmon lies under 5 eV.", "At 633 nm, by axis, ε is −1.6 + 16i along a, 0.96 + 12i along b and 1.5 + 17i along c. Depending on the polarisation, it reflects 52% along a, 43% along b and 49% along c, a contrast of 9 points.", "Between 0.5 and 5 eV, a small sphere of it in water absorbs with its most prominent peak at 4.80 eV, where its cross-section for each volume is 88 μm² per μm³ and ε is −1.8 + 3.6i for the polarisation that absorbs most. The sphere's plasmon needs ε₁ near −3.5 and a small ε₂.", "From 1.11 eV to 2.34 eV, ε₁ is negative for one polarisation and positive for another, and that is the widest of several such stretches. But to count as hyperbolic it has to be larger in size than ε₂ in both, and no such range is 0.05 eV wide. Within that stretch it comes nearest at 2.17 eV, where ε is −3.9 + 15i along a, 3.9 + 15i along b and −1.9 + 15i along c."]}, "run_times": {"this_property": ["r²SCAN single point with independent-particle optics (7 atoms, 324 k-points, 71 empty bands, k·p interpolation between the k-points): 6.4 min on 4 vCPUs (AMD EPYC)."]}}